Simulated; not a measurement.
{"formula": "Li4MnSn2Se7", "space_group": "Cc", "property": "relaxed structure and formation energy", "method": {"name": "r²SCAN+rVV10", "program": "dft"}, "notes": ["A learned potential took the relaxation's first steps, and DFT finished it. No distortion of lower symmetry was looked for, except any that an order of spins or orbitals brings, so the crystal may be unstable against one.", "The values with spin–orbit coupling rest on a further run, with no atom moved and the spins started along c. All the others leave it out.", "The hull is built from a list of measured and predicted phases of these elements, in the same method. Most of those were relaxed by a learned potential and then loosely by DFT, which in a few left the potential's cell as it was.", "In our tests the cohesive energies of 22 transition metals missed by 0.4 eV per atom on average, and a compound carries its elements' errors in proportion.", "A label such as Li1 counts that element's sites, in the structure's order.", "Our list of phases has no other structure of this formula, so none was compared.", "Without a U, the gap in r²SCAN+rVV10 of a compound with moments on an open d shell can be several times too narrow.", "r²SCAN+rVV10 can choose the wrong magnetic order, or give one to a crystal that really has none."], "values": {"formation_energy_eV_per_atom": -0.95, "energy_above_hull_meV_per_atom": 0, "cohesive_energy_eV_per_atom": 3.51, "band_gap_eV": 1.84, "gap_is_direct": true, "least_direct_gap_eV": 1.84, "density_g_per_cm3": 4.12, "volume_Å3_per_atom": 25.13, "magnetic_order": "antiferromagnetic", "kind_of_order_is_decided_in_this_method": true, "net_moment_μB_per_formula_unit": 0.0, "formation_energy_with_spin_orbit_eV_per_atom": -0.948, "band_gap_with_spin_orbit_eV": 1.77, "dimensions_of_bonding": 3, "is_polar": true, "nearest_neighbours_Å": {"Sn–Se": 2.48, "Li–Se": 2.49, "Mn–Se": 2.53}, "neighbours": {"Li1, Li2, Li3 and Li4": "4 Se at 2.49 to 2.63 Å [LiSe₄ tetrahedron, angles 104 to 115°]", "Mn": "4 Se (1 at 2.53, 2 at 2.54 and 1 at 2.55 Å) [MnSe₄ tetrahedron, angles 105 to 113°]", "Sn1 and Sn2": "4 Se at 2.48 to 2.61 Å [SnSe₄ tetrahedron, angles 102 to 116°]", "Se1": "2 Sn at 2.61 Å and 2 Li at 2.63 Å", "Se2 and Se7": "1 Sn at 2.48 to 2.49 Å and 3 Li at 2.49 to 2.52 Å", "Se3, Se4, Se5 and Se6": "2 Li at 2.52 to 2.57 Å, 1 Sn at 2.53 to 2.54 Å and 1 Mn at 2.53 to 2.55 Å"}, "shortest_distances_of_other_pairs_Å": {"Li–Sn": 3.96, "Li–Li": 3.98}, "lowest_mixture_of_other_formulas": [{"formula": "Li2SnSe3", "space_group": "Cc", "share_of_atoms": 0.857, "formation_energy_eV_per_atom": -0.949, "structure_is_from": "the Materials Project"}, {"formula": "MnSe", "space_group": "P6_3/mmc", "share_of_atoms": 0.143, "formation_energy_eV_per_atom": -0.93, "structure_is_from": "the Materials Project"}], "energy_above_that_mixture_meV_per_atom": -5}, "measured": ["Measured: density 4.132 g/cm³ (monoclinic, 100 K, X-ray density).", "Measured: density 4.132 g/cm³ (monoclinic, single crystal, 100 K, calculated from X-ray cell)."], "structure": {"cell": {"a": 18.19, "b": 7.215, "c": 10.738, "beta": 93.21}, "sites": [["Li", "4a", 0, 0.1576, 0], ["Li", "4a", 0.0726, 0.3174, 0.3634], ["Li", "4a", 0.2132, 0.3273, 0.0775], ["Li", "4a", 0.3567, 0.3279, 0.7816], ["Mn", "4a", 0.2854, 0.1496, 0.4251], ["Sn", "4a", 0.1443, 0.1543, 0.7041], ["Sn", "4a", 0.4276, 0.1701, 0.1361], ["Se", "4a", 0.0384, 0.3391, 0.8015], ["Se", "4a", 0.1043, 0.1705, 0.1627], ["Se", "4a", 0.1825, 0.3374, 0.5169], ["Se", "4a", 0.2469, 0.1794, 0.8741], ["Se", "4a", 0.3225, 0.3326, 0.2362], ["Se", "4a", 0.3934, 0.1622, 0.5852], ["Se", "4a", 0.4621, 0.3345, 0.9446]], "relaxed_in": "r²SCAN+rVV10", "before_relaxation": {"source": "a calculated one from the Materials Project", "space_group": "Cc", "cell": {"a": 18.405, "b": 7.349, "c": 10.875, "beta": 93.24}, "sites": [["Li", "4a", 0, 0.1506, 0], ["Li", "4a", 0.0706, 0.3137, 0.3621], ["Li", "4a", 0.212, 0.3271, 0.0768], ["Li", "4a", 0.3539, 0.3286, 0.7793], ["Mn", "4a", 0.2837, 0.1471, 0.4234], ["Sn", "4a", 0.1429, 0.1559, 0.7027], ["Sn", "4a", 0.4256, 0.1691, 0.1346], ["Se", "4a", 0.0367, 0.339, 0.7999], ["Se", "4a", 0.1033, 0.1681, 0.1621], ["Se", "4a", 0.1822, 0.3346, 0.5144], ["Se", "4a", 0.2452, 0.1763, 0.8732], ["Se", "4a", 0.3209, 0.3294, 0.2377], ["Se", "4a", 0.3911, 0.1611, 0.5809], ["Se", "4a", 0.4593, 0.3334, 0.9428]]}}, "notes_on_the_results": {"notes": ["Through their 4 Se, Li1 and Li2 each share corners with 6 Li (Li–Se–Li 106 to 115°), 1 Mn and 5 Sn. Through their 4 Se, Li3 and Li4 each share corners with 5 Li (Li–Se–Li 107 to 113°), 3 Mn and 4 Sn. Through its 4 Se, Mn shares corners with 8 Li and 4 Sn. Through its 4 Se, each Sn shares corners with 9 Li, 2 Mn and 1 Sn (Sn–Se–Sn 106°).", "The formation energy is relative to bcc Li, antiferromagnetic δ-Mn (lower in r²SCAN+rVV10 than its usual form), grey Sn and trigonal Se.", "The relaxed crystal is itself among the listed phases, one from the Materials Project, and the Materials Project or the COD lists a sample in its space group.", "The band gap is direct, at Γ."], "on_the_method": {"known_error": "On compounds with a large volume per atom in our tests, it missed measured formation enthalpies by 0.06 eV per atom and volumes by 1.7% on average. Its competing phases and elements may have used any of our builds. Put on one zero, their energies agreed within 0.13 meV per atom in nine of ten, but about one magnetic run in fifty ended in another state."}}, "run_times": {"relaxation_and_ground_state": ["The learned potential PET-OMat, first guess at the structure, which DFT may not use (28 atoms): 14 s on 4 vCPUs (AMD EPYC).", "r²SCAN+rVV10 single point, 12 runs (spin-polarised): from 19 s (56 atoms, 12 k-points, light settings) to 61 s (28 atoms, 60 k-points) on 16 vCPUs (AMD EPYC), summing to 6.9 min.", "r²SCAN+rVV10 relaxation (28 atoms, 24 k-points, spin-polarised, 7 steps): 54 s on 16 vCPUs (AMD EPYC).", "r²SCAN+rVV10 single point with band energies, 3 runs (28 atoms, spin-polarised): from 17 s (12 k-points, bands at 13 k-points) to 2.2 min (60 k-points, bands at 74 k-points) on 16 vCPUs (AMD EPYC), summing to 3.7 min.", "r²SCAN+rVV10+SOC single point with band energies (28 atoms, 12 k-points, bands at 13 k-points): 61 s on 16 vCPUs (AMD EPYC).", "Together these used 3.4 vCPU-hours."]}}